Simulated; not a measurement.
{"formula": "Zn3In2Se6", "space_group": "R3", "property": "second-order optical susceptibility", "method": {"name": "r²SCAN perturbation theory to third order, for the electrons at low frequency with the ions held, on the structure from r²SCAN+rVV10", "program": "The DFT code, with our own scripts for the figures over directions", "known_error": "In our tests on CdTe, ZnGeP₂, GaAs and ZnO, whose gaps in r²SCAN are under 1.5 eV, the largest entries were 1.2, 1.2, 1.35 and 3.2 times those measured with infrared light (ZnO's by Zu et al., arXiv:2304.14532), and a smaller entry was far rougher."}, "notes": ["The response has local fields but no excitons, and keeps r²SCAN's own gap, which is about 1.4 eV on its k-mesh, though a mesh can miss the band edges.", "d is half of χ⁽²⁾, in Voigt's notation with x along a and z along c. Symmetry, and Kleinman's at low frequency, gives the entries that aren't listed, and all change sign in the inverted crystal.", "A powder's d is Kurtz and Perry's root mean square over orientations, which ignores phase matching. The largest d is a size, without its sign.", "The remaining notes are on the crystal's structure and ground state.", "The gap in r²SCAN+rVV10 is typically 20 to 30% too narrow, by our tests."], "structure": {"cell": {"a": 6.956, "c": 19.848}, "sites": [["Zn", "9b", 0.0016, 0.3139, 0], ["In", "3a", 0, 0, 0.1632], ["In", "3a", 0, 0, 0.4964], ["Se", "3a", 0, 0, 0.2957], ["Se", "3a", 0, 0, 0.6279], ["Se", "3a", 0, 0, 0.9503], ["Se", "9b", 0.0363, 0.3699, 0.456]], "relaxed_in": "r²SCAN+rVV10", "starting_structure": "a calculated one, made by putting other elements into a structure from the Materials Project or the Crystallography Open Database and relaxing it with the learned potential PET-OMat"}, "values": {"powder_d_pm_per_V": 21.8, "largest_d_with_pump_and_harmonic_polarised_alike_pm_per_V": 49.7, "light_polarised_for_that_d": "along c", "d_pm_per_V": {"d33": 49.7, "d31": -14.0, "d11": 5.2, "d22": -0.31}, "refractive_indices_for_light_polarised": {"across c": 2.588, "along c": 2.59}, "miller_ratio_pm_per_V": 0.118}, "ground_state": {"method": "r²SCAN+rVV10", "program": "dft", "energy_above_hull_meV_per_atom": 19, "magnetic_order": "none"}, "notes_on_the_results": {"notes": ["Miller's ratio is the powder's d over the cube of the mean linear susceptibility. The run bounds its own numerical error at 0.08 pm/V in an entry of d."]}, "run_times": {"this_property": ["r²SCAN DFPT Raman tensors and χ⁽²⁾ with their ground state (11 atoms, 4×4×4 k-mesh, 7×7×7 k-mesh for the density and further k-points of its own for the field's response): 13 min on 16 vCPUs (Intel Xeon)."]}}